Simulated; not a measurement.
{"formula": "Sc5Te2", "space_group": "Cmcm", "property": "plasma frequency and Fermi velocity", "method": {"name": "r²SCAN", "program": "The DFT code and BoltzTraP2 26.3.1", "known_error": "In our tests on 28 metals, its plasma frequencies missed the measured ones by 13% in the median and were mostly too high, most of all in the magnets Fe and FeSn, at 1.7 and 2.6 times the measured."}, "notes": ["BoltzTraP2 interpolated the bands from 845 irreducible k-points. The sums over the Fermi surface are at 300 K, without spin–orbit coupling. The plasma frequency is Drude's, unscreened. All electrons are taken to have one mean free path λ, which isn't calculated. Correlations that make electrons heavier are left out.", "These are the figures of the magnetic order that is given, and can change much with that order.", "The remaining notes are on the crystal's structure and ground state.", "r²SCAN can give a metal moments that are too large, or that the real one lacks, and can choose the wrong order."], "caution": "The crystal's structure or ground state is in some doubt; see the notes after the results.", "structure": {"cell": {"a": 4.194, "b": 36.969, "c": 4.165}, "sites": [["Sc", "4c", 0, 0.0326, 0.25], ["Sc", "4c", 0, 0.2499, 0.25], ["Sc", "4c", 0, 0.4654, 0.25], ["Sc", "4c", 0, 0.612, 0.25], ["Sc", "4c", 0, 0.8267, 0.25], ["Te", "4c", 0, 0.6907, 0.25], ["Te", "4c", 0, 0.9059, 0.25]], "relaxed_in": "r²SCAN", "starting_structure": "a calculated one from the Alexandria database"}, "values": {"plasma_frequency_eV": 2.39, "rms_fermi_velocity_1e5_m_per_s": 2.58, "resistivity_times_mean_free_path_1e-16_ohm_m2": 24.7, "lowest_plasma_frequency_eV": 1.12, "highest_plasma_frequency_eV": 2.91, "resistivity_times_mean_free_path_along_best_axis_1e-16_ohm_m2": 16.8, "resistivity_times_mean_free_path_along_worst_axis_1e-16_ohm_m2": 96.9, "spin_polarisation_of_current_percent": 4}, "ground_state": {"method": "r²SCAN", "program": "dft", "energy_above_hull_meV_per_atom": 47, "magnetic_order": "ferromagnetic", "kind_of_order_is_decided_in_this_method": false}, "notes_on_the_results": {"notes": ["The plasma frequency is 2.91 eV along c, 2.72 along a and 1.12 along b, with a root mean square of 2.39.", "The resistivity times λ is 16.8 × 10⁻¹⁶ Ω m² along c, 19.3 along a and 96.9 along b, with a harmonic mean of 24.7.", "The mean plasma frequency is 1.72 eV for the majority spin and 1.66 eV for the minority spin, which add in squares. In these sums the two spins have 0.38 and 0.38 states per eV and atom, with root-mean-square velocities of 2.63 and 2.53 × 10⁵ m/s. With one relaxation time, the current's spin polarisation is 4%, in favour of the majority spin.", "The remaining notes are on the crystal's structure and ground state.", "The magnetic order is undecided, since the lowest states are too close to rank with confidence."]}, "run_times": {"this_property": ["r²SCAN single point with band energies, 8 runs (14 atoms, 288 k-points, spin-polarised): from 40 s (bands at 143 k-points) to 2.7 min (bands at 422 k-points) on 16 vCPUs (AMD EPYC), summing to 12 min.", "BoltzTraP2, band interpolation and Boltzmann transport, 4 runs (14 atoms, 23 bands): from 5 s (60 irreducible k-points) to 17 s (845 irreducible k-points) on 4 vCPUs (AMD EPYC), summing to 37 s.", "Together these used 3.1 vCPU-hours."]}}